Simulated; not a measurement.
{"formula": "Ba2SrRuO6", "space_group": "Fm-3m", "property": "orbital make-up of the electronic states", "method": {"name": "r²SCAN, with Löwdin's projections of the states", "program": "our DFT code", "known_error": "In our tests on 61 crystals, our DFT code and VASP agreed within 0.05 eV on a centre and 1 point on a share nine times in ten, but another choice of orbitals often changes a share by 10 to 60% of itself, and typically moves a centre by 0.1 eV, or by 0.3 for an early metal's d and 0.7 for a metal's p."}, "notes": ["Our DFT code projects the states on free atoms' orbitals, made orthogonal by Löwdin's method, and our own script averages over energy, so counts and shares are approximate.", "A shell's centre is the mean energy of the middle 80% of its filled states, over all its element's atoms, and its marks are the means around their 10% and 90% points. Its count includes its share of the bonds, so a formally empty shell has one too.", "What a shell has below the lowest energy that is counted, as in the 2s bands of N, O and F, is left out, so its count can be short.", "Energies are from the Fermi level, and states are counted down to −12 eV, or −17 for Ba 5p. A shell may have gaps between its marks, so its centre is a mean and needn't be a level. Weight in a distant band can pull a mark far out, and the centre too.", "Densities of states are of both spins, and are converged to about 5%, except beside narrow peaks and in dips. Those at the Fermi level are averaged over about 0.1 eV, so beside a steep edge they take in its tail.", "The rest of the states lies in shells that aren't named, such as most elements' outer s, or in no orbital, as between the atoms. Most metals' empty p shells aren't projected on, so their neighbours' counts and shares take in part of that weight.", "The empty d shells of Ba and Sr are projected on for the shares, and not for the counts.", "The d shells of Ba and Sr are wide enough to take in part of the neighbours' states, so their weight at the Fermi level can be too high.", "These states are calculated without spin–orbit coupling, which would split Ba 5p.", "The remaining notes are on the crystal's structure and ground state.", "Without a U, r²SCAN can turn an insulating oxide or halide with moments into a metal.", "r²SCAN can give a metal moments that are too large, or that the real one lacks, and can choose the wrong order."], "caution": "The crystal's structure or ground state is in some doubt; see the notes after the results.", "structure": {"cell": {"a": 8.546}, "sites": [["Ba", "8c", 0.25, 0.25, 0.25], ["Sr", "4a", 0, 0, 0], ["Ru", "4b", 0.5, 0.5, 0.5], ["O", "24e", 0.2767, 0, 0]], "relaxed_in": "r²SCAN", "starting_structure": "a calculated one from the Alexandria database"}, "values": {"filled_shells": {"Ba 5p": {"electrons_per_atom": 5.9, "centre_eV": -11.86, "lower_mark_eV": -12.0, "upper_mark_eV": -11.7}, "Ru 4d": {"electrons_per_atom": 5.3, "centre_eV": -4.89, "lower_mark_eV": -5.7, "upper_mark_eV": -0.8}, "O 2p": {"electrons_per_atom": 5.1, "centre_eV": -2.42, "lower_mark_eV": -5.1, "upper_mark_eV": -1.0}}, "states_at_the_fermi_level_per_eV_per_atom": 0.64, "mean_states_per_eV_per_atom_in_ranges_from_the_fermi_level": {"−1.5 to 0 eV": 0.64, "−0.3 to 0 eV": 0.5, "0 to 0.3 eV": 0.33, "0 to 1.5 eV": 0.26}, "shares_at_the_fermi_level_percent": {"O 2p": 53, "Ru 4d": 39, "Ba 5d": 4, "Sr 4d": 1, "the rest": 3}, "states_at_the_fermi_level_per_eV_per_atom_of_its_element": {"Ba 5d": 0.14, "Sr 4d": 0.064, "Ru 4d": 2.5, "O 2p": 0.56}}, "ground_state": {"method": "r²SCAN", "program": "our DFT code", "energy_above_hull_meV_per_atom": 14, "magnetic_order": "ferromagnetic"}, "notes_on_the_results": {"notes": ["Within 1.5 eV of the Fermi level the density of states, per eV and atom and averaged over about 0.1 eV, is highest (1.42) at the lower end of that range. Unaveraged, it is under 0.002, as in a gap or a very light band, from about +0.23 to +0.58 eV.", "The remaining notes are on the crystal's structure and ground state.", "Another structure of this formula, one built by analogy with a form of Ba₂SrOsO₆, in space group I4/m, lies 12 meV per atom below the crystal.", "The Ru ions lie on a symmetry axis and, by a rough count from the net moment, may have their d level partly filled. Uniform strains that split it led to no clearly lower state, but no run started from a Jahn–Teller distortion that alternates from ion to ion. So r²SCAN could have missed a gap that needs such a distortion, or an order of the orbitals or charges.", "The ground state leaves out spin–orbit coupling, which is strong on Ru, and can change or remove the moments, and with them the order and any gap."]}, "run_times": {"this_property": ["Our DFT code, r²SCAN single point with density of states, 2 runs (10 atoms, 7×7×7 k-mesh, 13×13×13 k-mesh for the density of states, spin-polarised): 10 to 21 s each on 16 vCPUs.", "Of these, the runs added for the analysis of the shells (methods run: r²SCAN) used 5.6 vCPU-minutes.", "Of these, the runs added for the analysis of the Fermi level (methods run: r²SCAN) used 2.7 vCPU-minutes.", "A calculation may also rest on runs that weren't added for it."]}}